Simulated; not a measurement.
{"formula": "Ba3Ga3NbSi2O14", "space_group": "P321", "property": "surface energy and band edges", "of": {"face": "(1 1 -2 0)", "terminations": ["2 Ba, with 2 O at 0.35 Å beneath it as cut", "Ga, with 2 O at 0.69 Å beneath it as cut"]}, "method": {"name": "r²SCAN on a slab, with HSE06 for the band edges that are marked so", "program": "dft", "known_error": "We haven't tested such a face's values against measurement."}, "notes": ["The surface stress is rough: in our test on one face of a metal, it went from 0.8 to 1.9 N/m with the mesh and the thickness.", "The cut breaks 10.4 Ba–O (2.69 to 3.02 Å) and 5.2 Ga–O (1.82 to 1.87 Å) bonds per nm², for the two new faces together.", "The slab's two sides differ, so its energy and stress are their means, and any pair of numbers is in the order of the terminations.", "The slab is bare and stoichiometric. A learned potential (PET-OMat) chose its cut and starting positions, from which r²SCAN relaxed it, with its middle held. A reconstruction may have been missed.", "The remaining notes are on the crystal's structure and ground state.", "In a wide-gap oxide of Ti, V, Nb, Ta, Mo or W, the gap in r²SCAN is typically 0 to 15% below the measured edge of absorption, by our tests."], "caution": "Some of these results are doubtful; see the notes after them.", "structure": {"cell": {"a": 8.537, "c": 5.2}, "sites": [["Ba", "3e", 0.4305, 0, 0], ["Ga", "3f", 0.7438, 0, 0.5], ["Nb", "1a", 0, 0, 0], ["Si", "2d", "1/3", "2/3", 0.4805], ["O", "2d", "1/3", "2/3", 0.7872], ["O", "6g", 0.1096, 0.8925, 0.7737], ["O", "6g", 0.1758, 0.701, 0.3549]], "relaxed_in": "r²SCAN", "starting_structure": "a calculated one from the Materials Project", "slab": {"atoms": 115, "thickness_A": 21.3, "surface_cell": {"a": 5.2, "b": 14.79, "gamma": 90.0}}}, "values": {"mean_surface_energy_J_per_m2": 1.33, "ionisation_energy_eV": null, "electron_affinity_eV": null, "mean_tensile_surface_stress_averaged_over_directions_N_per_m": 0.1, "outer_atoms_move_out_from_slab_middle_A": [{"Ba": -0.22}, {"Ga": -0.12}]}, "ground_state": {"method": "r²SCAN", "program": "dft", "energy_above_hull_meV_per_atom": 0, "magnetic_order": "none"}, "notes_on_the_results": {"notes": ["Once relaxed, the slab seems to have an electric field inside, which tilts its levels from one face to the other. So its levels are unreliable, and aren't given as values.", "Relaxing forms new Ga–O bonds of 1.93 Å in place of severed ones.", "The slab has next to no gap, because its faces have states of their own or charge passes between them. Moments or a larger reconstruction could open a gap and lower the energy."]}, "run_times": {"this_property": ["The learned potential PET-OMat, first guess at the structure, which DFT may not use (23 atoms): 11 s on 4 vCPUs (AMD EPYC).", "The learned potential PET-OMat, screening and relaxations of candidate slabs, 4 runs (at most 128 atoms): from 2.0 min (1 face) to 7.4 min (12 faces) on 16 vCPUs, summing to 14 min.", "r²SCAN relaxation in a fixed cell (46 atoms, 8 k-points, cell with vacuum, 7 steps): 88 s on 4 vCPUs (Intel Xeon 6975P-C).", "r²SCAN relaxation in a fixed cell, 4 runs (cell with vacuum): from 74 s (69 atoms, 8 k-points, 8 steps) to 4.7 min (115 atoms, 21 k-points, 6 steps) on 16 vCPUs (AMD EPYC), summing to 9.1 min.", "r²SCAN single point, 6 runs: from 26 s (23 atoms, 48 k-points) to 3.5 min (23 atoms, 704 k-points) on 4 vCPUs, summing to 8.6 min.", "r²SCAN single point, 14 runs: from 45 s (69 atoms, 8 k-points, cell with vacuum) to 11 min (138 atoms, 36 k-points, cell with vacuum) on 16 vCPUs (AMD EPYC), summing to 62 min.", "r²SCAN single point with band energies, 2 runs (bands at 22 k-points, cell with vacuum): 2.2 min (69 atoms, 12 k-points) and 9.2 min (115 atoms, 44 k-points) on 16 vCPUs (AMD EPYC).", "r²SCAN single point with band energies, 2 runs (23 atoms, bands at 1 k-point): 21 s (18 k-points) and 27 s (36 k-points) on 4 vCPUs (AMD EPYC).", "HSE06 single point with band energies (23 atoms, 18 k-points, bands at 5 k-points): 46 s on 16 vCPUs (AMD EPYC).", "HSE06 single point (69 atoms, 8 k-points, cell with vacuum): 87 min on 32 vCPUs (AMD EPYC).", "Together these used 73 vCPU-hours.", "These runs were for 5 cuts of its faces together."]}}